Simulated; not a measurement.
{"formula": "NaPbB5O9", "space_group": "P2_1/c", "property": "point defect", "of": {"defect": "Na vacancy"}, "method": {"name": "HSE06 supercell at one k-point, with the atoms held where r²SCAN left them after a search in PBEsol, and corrected for its size", "program": "VASP 6.6.1, with our DFT code for the band gap and the permittivities, and pydefect 0.10.1 for the correction", "known_error": "This sort of defect wasn't checked systematically, but donors' levels deeper than 0.1 eV were 0.3 eV from measured ones on average, and anion vacancies' 0.5 eV; it binds localised holes less deeply than our study in r²SCAN, by up to 2 eV in the widest gaps."}, "notes": ["Charges from +1 to −1 were calculated, in a supercell of 128 atoms whose images lie 9.4 Å apart. There, at one mean-value k-point, away from Γ, VASP relaxed seven defect structures with PBEsol, and then, with r²SCAN, the best at each charge that the defect held. A relaxation stops, often at its first step in the second functional, once it is predicted to gain under 4 meV more in the first or 8 meV in the second, and that gain is counted. One that runs out of steps may have up to 50 meV left. The size correction (after Kumagai and Oba) uses a static permittivity of 6.2 to 10.6 by axis.", "In such a compound of Pb, HSE06's gap may be too wide as well as too narrow, and the levels' depths err with it.", "The remaining notes are on the crystal's structure and ground state.", "The gap in r²SCAN is typically 20 to 30% too narrow, by our tests.", "With spin–orbit coupling a gap in r²SCAN is usually too narrow, so it needn't be nearer the real one than the gap without."], "caution": "Some of these results are doubtful; see the notes after them.", "structure": {"cell": {"a": 6.525, "b": 13.067, "c": 8.594, "beta": 104.74}, "sites": [["Na", "4e", 0.0351, 0.0886, 0.3704], ["Pb", "4e", 0.4107, 0.7112, 0.4442], ["B", "4e", 0.0449, 0.1516, 0.8535], ["B", "4e", 0.0806, 0.2455, 0.1178], ["B", "4e", 0.2934, 0.5516, 0.7538], ["B", "4e", 0.3349, 0.1129, 0.7257], ["B", "4e", 0.4105, 0.562, 0.1314], ["O", "4e", 0.0044, 0.6733, 0.4933], ["O", "4e", 0.0107, 0.7436, 0.7556], ["O", "4e", 0.0828, 0.5636, 0.7211], ["O", "4e", 0.2463, 0.1934, 0.6024], ["O", "4e", 0.267, 0.1287, 0.8706], ["O", "4e", 0.2722, 0.0139, 0.6492], ["O", "4e", 0.3334, 0.6526, 0.0731], ["O", "4e", 0.3715, 0.0426, 0.3181], ["O", "4e", 0.4309, 0.6264, 0.7312]], "relaxed_in": "r²SCAN", "starting_structure": "a measured one from the Crystallography Open Database"}, "values": {"host_band_gap_eV": 5.95, "stable_charges": [0, -1], "further_charges_may_be_stable": true, "transition_levels": [{"charges": "0/-1", "above_valence_band_eV": null, "below_conduction_band_eV": null}]}, "ground_state": {"method": "r²SCAN", "program": "our DFT code", "energy_above_hull_meV_per_atom": 0, "magnetic_order": "none"}, "notes_on_the_results": {"notes": ["VASP then ran HSE06 on two of the defect's structures and on the perfect cell, with the atoms held. Those are the states that were stable in r²SCAN or might become so, and the hybrid hasn't tested any other charge. The valence-band top is the perfect cell's highest level, moved by r²SCAN's step from its k-point to the true top, and the gap of 5.9 eV is HSE06's by our DFT code. These values leave out spin–orbit coupling, which narrows the ground state's gap by 0.43 eV.", "As the Fermi level rises through the gap, the defect's charge goes from 0 to −1. (0/−1) isn't settled: at a charge of 0, the study in r²SCAN, with self-interaction taken out, traps its hole, and the hybrid binds it less than that study does, and by under 0.6 eV if at all, on a structure from that study. It isn't known whether the defect can turn positive.", "Counting from the valence-band top, the study from r²SCAN's energies, in the same gap, has (0/−1) at 1.62 eV. That study's energy at a charge of 0 isn't plain r²SCAN's, whose self-interaction tends to spread a carrier. The trapped hole's energy is taken from its orbital, as calculated in the same structure without that carrier.", "At a charge of −1, its 7 nearest O (at first 2.38 to 2.70 Å away) move about 0.1 Å outwards, and its nearest B (at first 2.84 Å away) moves about 0.05 Å inwards.", "With self-interaction taken out, the study in r²SCAN traps a hole 1.62 eV from the valence-band top, at a charge of 0. Methods can differ by half an eV or more on such a carrier, even on one structure.", "These further numbers aren't settled. A state at a charge of 0 isn't counted, since a carrier is bound less than in r²SCAN with its self-interaction taken out. If it is counted, then by HSE06's own states, at 0 and −1, (0/−1) lies 0.48 eV above the valence-band top.", "No starting structure put a second hole into the first one's distortion, so a state with two may lie lower than any here, which would deepen its level or add one.", "The study in r²SCAN has these doubts, which the hybrid hasn't tested. With the Fermi level at the valence-band top, Pb on Na's site and a distant vacancy of Pb together cost 1.2 eV less, so there this vacancy may turn into such a pair.", "The remaining notes are on the crystal's structure and ground state.", "The ground state's band edges weren't searched for again with spin–orbit coupling, so its gap with that may be too wide."]}, "run_times": {"this_property": ["Our DFT code, r²SCAN single point (64 atoms, 20 k-points): 11 s on 16 vCPUs (AMD EPYC).", "Our DFT code, HSE06 single point with band energies (64 atoms, 8 k-points, bands at 1 k-point): 4.0 min on 32 vCPUs (AMD EPYC).", "Our DFT code, r²SCAN single point with band energies (64 atoms, 45 k-points, bands at 4 k-points): 17 s on 16 vCPUs (AMD EPYC).", "Our DFT code, r²SCAN DFPT Γ-point phonons, permittivity and Born charges with their ground state (64 atoms, 20 k-points, further k-points of its own for the field's response): 5.8 min on 16 vCPUs (AMD EPYC).", "pydefect, finite-size charge corrections, 16 runs: 3 to 5 s each on 4 vCPUs, summing to 56 s.", "Its runs, timed or not, include those on the perfect crystal, and the semilocal search for the defect's structures."]}}